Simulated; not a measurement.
{"formula": "La3Pd2In9", "space_group": "Immm", "property": "electric field gradients and quadrupole couplings", "method": {"name": "r²SCAN", "program": "our DFT code", "known_error": "In our tests on 74 crystals, 83 quadrupole couplings of various elements lay typically 10% from the measured ones, and within 25% four times in five, though small ones can be far off."}, "notes": ["The gradients are for atoms at rest. Vzz is the tensor's principal value of largest size. A coupling is the size of eQVzz/h, for the isotope's tabulated quadrupole moment Q (Stone, IAEA, INDC(NDS)-0833, 2021). A site's number counts its element's sites in the structure's order.", "Spin–orbit coupling is left out, which can move the gradients at and beside In. In our tests it moved some heavy elements' by next to nothing, and Bi's in Bi₂Se₃ by over half.", "The gradient at Pd is what is left of large parts that cancel. In our repeats of gradients over 0.3 × 10²¹ V/m² that passed our other checks, our DFT code's and VASP's sizes differed by over a quarter at 3 of 36 sites of Pd and 12 of 55 of Pt."], "caution": "Some of these results are doubtful; see the notes after them.", "values": {"sites": {"La1": {"Vzz_1e21_V_per_m2": -3.23, "asymmetry": 0.66, "isotope": "139La", "quadrupole_coupling_size_MHz": 16.1, "highest_NQR_line_MHz": 3.29}, "La2": {"Vzz_1e21_V_per_m2": 5.42, "asymmetry": 0.79, "isotope": "139La", "quadrupole_coupling_size_MHz": 27.0, "highest_NQR_line_MHz": 5.4}, "Pd": {"Vzz_1e21_V_per_m2": 0.75, "asymmetry": 0.59, "isotope": "105Pd", "quadrupole_coupling_size_MHz": 12.0, "highest_NQR_line_MHz": 3.38}, "In1": {"Vzz_1e21_V_per_m2": -7.96, "asymmetry": 0.88, "Vzz_axis": "along c", "isotope": "115In", "quadrupole_coupling_size_MHz": 149, "highest_NQR_line_MHz": 23.1}, "In2": {"Vzz_1e21_V_per_m2": 8.97, "asymmetry": 0.33, "Vzz_axis": "at 71° to its shortest bond (to In)", "isotope": "115In", "quadrupole_coupling_size_MHz": 167, "highest_NQR_line_MHz": 27.6}, "In3": {"Vzz_1e21_V_per_m2": 5.59, "asymmetry": 0.38, "Vzz_axis": "at 77° to its shortest bond (to Pd)", "isotope": "115In", "quadrupole_coupling_size_MHz": 104, "highest_NQR_line_MHz": 17.2}}}, "structure": {"cell": {"a": 4.703, "b": 10.914, "c": 13.554}, "sites": [["La", "2a", 0, 0, 0], ["La", "4i", 0, 0, 0.3175], ["Pd", "4h", 0, 0.2077, 0.5], ["In", "2d", 0.5, 0, 0.5], ["In", "8l", 0, 0.2806, 0.128], ["In", "8l", 0, 0.3691, 0.3414]], "relaxed_in": "r²SCAN", "starting_structure": "a calculated one from the Alexandria database"}, "ground_state": {"method": "r²SCAN", "program": "our DFT code", "energy_above_hull_meV_per_atom": 31, "magnetic_order": "none"}, "notes_on_the_results": {"notes": ["By Löwdin's projections, In1's p orbital along the axis of Vzz holds 0.75 electrons, and the two across it 0.72 each on average; In2's p orbital along the axis of Vzz holds 0.63 electrons, and the two across it 0.75 each on average; In3's p orbital along the axis of Vzz holds 0.69 electrons, and the two across it 0.77 each on average. These counts move charge from anions to cations, so they compare only between sites with like neighbours, and to about 0.03 electron. In our tests an imbalance of under 0.2 electron followed the gradient poorly.", "At La1, La2 and Pd, a coarser mesh of k-points may change the gradient by up to a quarter, or by 0.04 × 10²¹ V/m² where it is small.", "Where the asymmetry is near 1, Vzz's sign and axis say little."]}, "run_times": {"this_property": ["Our DFT code, r²SCAN single point with electric field gradients, 2 runs (14 atoms): 14 s (288 k-points) and 26 s (576 k-points) on 16 vCPUs.", "Our DFT code, r²SCAN single point (14 atoms, 288 k-points): 22 s on 16 vCPUs (Intel Xeon).", "Together these used 17 vCPU-minutes."]}}